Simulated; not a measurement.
{"formula": "YAlO3", "space_group": "Pnma", "property": "point defect", "of": {"defect": "Eu on Y's site"}, "method": {"name": "HSE06 supercell at one k-point, with the atoms relaxed from where r²SCAN left them after a search in PBEsol, and corrected for its size, with r²SCAN's changes of energy in a larger supercell of 200 atoms", "program": "VASP 6.6.1, with our DFT code for the band gap and the permittivities, and pydefect 0.10.1 for the correction", "known_error": "Levels of a 4f shell weren't checked against measurement, but in r²SCAN Eu's lay 1.1 and 2.9 eV nearer the valence band, in two crystals, than an empirical model of spectra puts them; those tests had no larger supercell and no relaxation in the hybrid."}, "notes": ["Charges from +2 to −2 were calculated, in a supercell of 80 atoms whose images lie 10.4 Å apart. There, at one mean-value k-point, away from Γ, VASP relaxed 33 defect structures with PBEsol, and then, with r²SCAN, the best at each charge that the defect held. A relaxation stops, often at its first step in the second functional, once it is predicted to gain under 4 meV more in the first or 8 meV in the second, and that gain is counted. One that runs out of steps may have up to 50 meV left. The size correction (after Kumagai and Oba) uses a static permittivity of 16.2 to 17.6 by axis.", "Where Eu has a partly filled d or f shell, its levels are less sure, since its starting structures and spins come from semilocal functionals, and a hybrid too can misplace such a shell. Spin–orbit coupling is left out, though it is strong in the f shell of Eu.", "Each charge's spin was set by Hund's rule. An electron that might trap itself beside it wasn't sought. Only the nearest neighbours are listed, so longer bonds may be left out.", "The remaining notes are on the crystal's structure and ground state.", "The gap in r²SCAN is typically 20 to 30% too narrow, by our tests."], "caution": "Some of these results are doubtful; see the notes after them.", "values": {"host_band_gap_eV": 7.43, "stable_charges": [1, 0, -1], "transition_levels": [{"charges": "+1/0", "above_valence_band_eV": 0.04, "below_conduction_band_eV": 7.39}, {"charges": "0/-1", "above_valence_band_eV": 4.2, "below_conduction_band_eV": 3.23}], "capture_of_a_carrier": {"charge_before": -1, "captures": "hole", "zero_phonon_line_eV": 4.2, "relaxation_energy_eV": 1.07, "mean_phonon_energy_meV": 70, "huang_rhys_factor": null, "classical_barrier_to_nonradiative_capture_eV": null, "emission_peak_if_radiative_eV": 3.13, "emission_width_at_300_K_eV": 0.69}}, "structure": {"cell": {"a": 5.326, "b": 7.378, "c": 5.18}, "sites": [["Y", "4c", 0.0528, 0.25, 0.4879], ["Al", "4a", 0, 0, 0], ["O", "4c", 0.4783, 0.25, 0.584], ["O", "8d", 0.2066, 0.5443, 0.7063]], "relaxed_in": "r²SCAN", "starting_structure": "a calculated one from the Materials Project"}, "ground_state": {"method": "r²SCAN", "program": "our DFT code", "energy_above_hull_meV_per_atom": 0, "magnetic_order": "none"}, "notes_on_the_results": {"notes": ["VASP then relaxed the perfect cell and three of the defect's structures in HSE06, on the same lattice. The perfect cell's atoms moved by up to 0.02 Å, which gained 0.04 eV, and the defect's structures were given the same moves beforehand. The valence-band top is the perfect cell's highest level, moved by r²SCAN's step from its k-point to the true top. The gap of 7.43 eV is HSE06's by our DFT code on r²SCAN's structure, plus the 0.07 eV by which relaxing widened it at the cell's k-point.", "With r²SCAN, VASP also relaxed the states that are stable or nearly so in a larger supercell, of 200 atoms whose images lie 13.8 Å apart, and corrected them likewise. That changed their energies by −0.05 eV at +1, −0.01 eV at 0 and −0.05 eV at −1. HSE06 wasn't run in that cell, and its energies at those charges are given the same changes.", "As the Fermi level rises through the gap, the defect's charge goes from +1 to 0, then −1. (+1/0) lies 0.04 eV above the valence-band top and 7.39 eV below the conduction-band bottom. (0/−1) lies 4.20 eV above the valence-band top and 3.23 eV below the conduction-band bottom.", "Counting from the valence-band top, the study from r²SCAN's energies, in HSE06's gap of 7.36 eV on r²SCAN's structure, has (+1/0) at 0.79 eV; (0/−1) at 4.04 eV. That study's figures are by VASP.", "At a charge of 0, with six unpaired electrons and 99% of the atoms' spin on one Eu, it has 8 O at 2.27 to 2.60 Å, where Y had 8 O at 2.25 to 2.59 Å. At a charge of −1, with seven unpaired electrons and 99% of the atoms' spin on one Eu, it has 8 O at 2.38 to 2.67 Å, where Y had 8 O at 2.25 to 2.59 Å. At a charge of +1, with five unpaired electrons and 86% of the atoms' spin on one Eu, it has 8 O at 2.28 to 2.59 Å, where Y had 8 O at 2.25 to 2.59 Å.", "The defect's own relaxation in HSE06 gained 0.19 eV at +1, 0.02 eV at 0 and 0.01 eV at −1.", "At a charge of −1 the defect can capture a hole from the valence-band top, which frees 4.20 eV. The atoms then move, by 1.4 amu^½ Å in mass-weighted distance, and give 1.07 eV to phonons, so the emission peaks at 3.13 eV. Of that relaxation, 0.46 eV is the correction for the cell's size, mostly for the ions' polarisation beyond it. The motion and its forces are only those within the cell. By the forces that set off that motion, the phonons' mean energy is 70 meV. That makes the band 0.64 eV wide at half its height in the cold, and 0.69 eV at 300 K. The classical barrier to capture and the Huang–Rhys factor are too sensitive to the small forces that were left on the initial structure to be given. Any error in HSE06's gap passes into these energies. Stiff modes rule the phonons' mean energy, so a Huang–Rhys factor made from it would be a lower bound. This isn't the light of a transition within Eu's own d or f shells, which wasn't calculated. In our one test, HSE06 put the emission of C in GaN 0.6 eV too low.", "The level (+1/0) lies so near the valence-band top that the charge +1 may not be stable. HSE06 often makes so wide a gap too narrow, by a few tenths of an eV or, in the widest, by over 2 eV, so levels may lie further from one edge or both than is given, and one just inside the true gap may be missed.", "At least one of VASP's SCFs in the hybrid diverged. Our script discards such an SCF and tries again, with gentler mixing or else by direct minimisation (ALGO = All), which the inputs here may not show. A retry can fail too, or end in an electronic state that isn't the lowest."]}, "run_times": {"this_property": ["Our DFT code, r²SCAN single point (20 atoms, 54 k-points): 7 s on 4 vCPUs (Intel Xeon 6975P-C).", "Our DFT code, HSE06 single point with band energies (20 atoms, 24 k-points, bands at 6 k-points): 25 s on 16 vCPUs (Intel Xeon 6975P-C).", "Our DFT code, r²SCAN single point with band energies (20 atoms, 96 k-points, bands at 4 k-points): 18 s on 4 vCPUs (Intel Xeon Platinum 8488C).", "Our DFT code, r²SCAN DFPT Γ-point phonons, permittivity and Born charges with their ground state (20 atoms, 54 k-points, further k-points of its own for the field's response): 4 s on one H100 GPU.", "pydefect, finite-size charge corrections, 38 runs: 2 to 4 s each on 4 vCPUs, summing to 94 s.", "Its runs, timed or not, include those on the perfect crystal, and the semilocal search for the defect's structures."]}}